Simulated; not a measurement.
{"formula": "Ta4NbRh", "space_group": "Cmmm", "property": "Bader charges", "method": {"name": "r²SCAN, with Bader's analysis of the density", "program": "our DFT code", "known_error": "In our tests on over 100 crystals, our DFT code's and VASP's mean charges of an element differed by 0.01 e in the median, and by about 0.3 e at most, in perchlorates, where our DFT code's match a calculation with all the electrons."}, "notes": ["Sites are numbered by element in the order of the structure's list, and are given only where an element's atoms differ by 0.05 e or more.", "A Bader charge is not an oxidation state: in a salt it's usually smaller, and in an alloy it also counts how the atoms share the space.", "Our own script averages the atoms' charges, and gives any maximum of the density on a bond between two like atoms of a non-metal or metalloid to those atoms.", "Electrons between the atoms, as in an electride, count as an atom's unless the density has a maximum there.", "The values leave out spin–orbit coupling."], "structure": {"cell": {"a": 4.555, "b": 9.889, "c": 4.564}, "sites": [["Ta", "4i", 0, 0.3353, 0], ["Ta", "4j", 0, 0.1622, 0.5], ["Nb", "2a", 0, 0, 0], ["Rh", "2c", 0.5, 0, 0.5]], "relaxed_in": "r²SCAN", "starting_structure": "a calculated one from the Alexandria database"}, "values": {"mean_charges_e": {"Ta": 0.35, "Nb": 0.09, "Rh": -1.51}, "charges_of_unlike_sites_e": {"Ta1": 0.38, "Ta2": 0.32}, "mean_basin_volumes_Å3": {"Ta": 16.7, "Nb": 16.2, "Rh": 19.9}}, "ground_state": {"method": "r²SCAN", "program": "our DFT code", "energy_above_hull_meV_per_atom": 9, "magnetic_order": "none"}, "run_times": {"this_property": ["Our DFT code, r²SCAN single point with Bader charges (6 atoms, 864 k-points): 40 s on 4 vCPUs (AMD EPYC)."]}}